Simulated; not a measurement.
{"formula": "RhP2", "space_group": "P2_1/c", "property": "dielectric response", "method": {"name": "r²SCAN perturbation theory, at 0 K", "program": "dft", "known_error": "In our tests against measurements, in r²SCAN, electronic permittivities over 5, in transition metals' compounds, were typically 16% too high (12 crystals), and static ones from 20 to 40 were 16% off (20, mostly measured at room temperature)."}, "notes": ["In our tests on crystals that have gaps under 1.5 eV and no Pb or Bi, the electronic permittivity was up to 40% off.", "The indices and the reflectance, at normal incidence, hold well below the gap and above the vibrations, and the polarisability is by Clausius and Mossotti's relation. A single permittivity is a mean over directions, and the single index and the reflectance follow from the mean electronic permittivity. The principal indices are listed lowest first, and the birefringence is their spread.", "Tensors have x along a and y in the plane of a and b, and a Born tensor is that of the atom at its site's listed position, with a row for each direction of the field. An element's sites are numbered in the structure's order.", "The listed frequencies are harmonic, at Γ and transverse, with each degenerate set given once. Stability away from Γ wasn't calculated."], "caution": "Some of these results are doubtful; see the notes after them.", "values": {"static_permittivity": 25.1, "electronic_permittivity": 19.2, "ionic_permittivity": 5.95, "refractive_index": 4.38, "principal_refractive_indices": [4.303, 4.4, 4.428], "birefringence": 0.125, "reflectance_below_the_gap": 0.394, "electronic_polarisability_Å3_per_formula_unit": 9.29, "static_permittivity_tensor": [[25.0, 0, 1.6], [0, 24.0, 0], [1.6, 0, 26.3]], "electronic_permittivity_tensor": [[19.0, 0, 0.5], [0, 19.4, 0], [0.5, 0, 19.1]], "born_charges_e": [{"site": "Rh", "mean": -4.58, "tensor": [[-4.65, -0.17, -0.55], [-0.7, -4.03, 0.47], [-0.03, 0.12, -5.07]]}, {"site": "P1", "mean": 2.55, "tensor": [[2.89, -0.36, -0.12], [-0.09, 2.14, 0.04], [0.16, -0.1, 2.61]]}, {"site": "P2", "mean": 2.03, "tensor": [[1.75, 0.31, 0.66], [0.31, 1.89, -0.41], [-0.13, -0.16, 2.45]]}], "infrared_active_frequencies_cm-1": [176, 190, 221, 276, 292, 302, 317, 335, 337, 360, 364, 434, 435, 456, 458], "permittivity_that_each_adds": [0.0, 0.18, 0.01, 0.28, 0.26, 1.26, 2.49, 0.21, 0.54, 0.16, 0.21, 0.08, 0.15, 0.1, 0.02], "other_optical_frequencies_cm-1": [151, 156, 177, 181, 246, 254, 282, 283, 293, 308, 336, 339, 348, 351, 410, 454, 480, 489], "highest_polar_longitudinal_frequency_cm-1": 462}, "structure": {"cell": {"a": 5.766, "b": 5.81, "c": 5.858, "beta": 112.47}, "sites": [["Rh", "4e", 0.2278, 0.0016, 0.2105], ["P", "4e", 0.1656, 0.1226, 0.813], ["P", "4e", 0.3398, 0.6198, 0.1335]], "relaxed_in": "r²SCAN", "starting_structure": "a calculated one from the Materials Project"}, "ground_state": {"method": "r²SCAN", "program": "dft", "energy_above_hull_meV_per_atom": 0, "magnetic_order": "none"}, "notes_on_the_results": {"notes": ["The k-mesh may be coarse for the vibrations. It wasn't refined further, since a small error in their forces would change the static permittivity by under 4%.", "The least direct gap is only 0.84 eV in r²SCAN, whose gaps are usually too narrow, so the electronic permittivity and the figures that follow from it may be too large. In our tests r²SCAN's ε∞ was 7% above measurement in GaAs, but 29% in Cu₂O, whose band edge has d states.", "Of the 5.95 that the ions add to the mean permittivity, 2.49 comes from the vibration at 317 cm⁻¹ (kinetic energy 64% P and 36% Rh), 1.26 from that at 302 cm⁻¹ (79% P and 21% Rh) and 0.54 from that at 337 cm⁻¹ (82% P and 18% Rh). The lowest vibration that adds 0.1 or more is at 190 cm⁻¹ (78% Rh and 22% P), and adds 0.18. The polar vibrations' mean frequency, weighted by what each adds and taken over inverse squares, is 311 cm⁻¹.", "The lowest optical vibration's kinetic energy is 64% Rh and 36% P, and the highest one's 100% P.", "The structure's symmetry forbids piezoelectricity.", "The remaining notes are on the crystal's structure and ground state.", "In r²SCAN, a gap as narrow as this crystal's is often half the real one, or less."]}, "run_times": {"this_property": ["r²SCAN DFPT Γ-point phonons, permittivity and Born charges with their ground state (12 atoms, 128 k-points, 520-point k-mesh for the density and further k-points of its own for the field's response): 2.2 min on 16 vCPUs (AMD EPYC)."]}}